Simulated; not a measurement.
{"formula": "MgCd3Se4", "space_group": "P-43m", "property": "band gap", "method": {"name": "HSE06, without phonons or spin–orbit coupling, but for the values that name the coupling", "program": "dft", "known_error": "In our tests on 150 semiconductors to which it gave 1 to 4 eV, HSE06 missed the measured gap by 0.3 eV on average, and was up to about 1 eV too narrow in ionic ones."}, "notes": ["The change that spin–orbit coupling makes to the gap is from HSE06 made self-consistent with it.", "In our tests on 16 gaps under 4 eV, HSE06 with the coupling was 0.2 eV narrower than measured on average, and it can be 1 eV narrower in an ionic crystal."], "structure": {"cell": {"a": 6.057}, "sites": [["Mg", "1a", 0, 0, 0], ["Cd", "3c", 0, 0.5, 0.5], ["Se", "4e", 0.2446, 0.2446, 0.2446]], "relaxed_in": "r²SCAN+rVV10", "starting_structure": "a calculated one from the Open Quantum Materials Database"}, "values": {"band_gap_eV": 2.04, "gap_type": "direct", "valence_top_at": "Γ", "conduction_bottom_at": "Γ", "least_direct_gap_eV": 2.04, "band_gap_with_spin_orbit_eV": 1.9, "least_direct_gap_with_spin_orbit_eV": 1.9}, "ground_state": {"method": "r²SCAN+rVV10", "program": "dft", "energy_above_hull_meV_per_atom": 8, "band_gap_eV": 1.56, "magnetic_order": "none"}, "run_times": {"this_property": ["HSE06 single point (8 atoms, 54 k-points): 18 s on 16 vCPUs (AMD EPYC).", "r²SCAN+SOC single point with band energies (8 atoms, 32 k-points, with a search for the band edges): 45 s on 16 vCPUs (AMD EPYC).", "HSE06+SOC single point (8 atoms, 54 k-points): 84 s on 16 vCPUs (AMD EPYC).", "r²SCAN single point, 2 runs (8 atoms): 3 s (54 k-points) and 15 s (256 k-points) on 4 vCPUs.", "r²SCAN single point with band energies, 2 runs (8 atoms, 54 k-points): 10 s (bands at 19 k-points) and 15 s (bands at 2 k-points) on 4 vCPUs.", "Together these used 42 vCPU-minutes."]}}